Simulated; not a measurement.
{"formula": "TlCuScCl6", "space_group": "C2", "property": "refractive index and optical absorption", "method": {"name": "r²SCAN+rVV10 by independent particles, moved to HSE06's gap, without excitons, local fields, phonons or spin–orbit coupling", "program": "dft", "known_error": "We have no test on magnets, and in our tests on 54 other crystals with direct gaps over 1.2 eV, it missed the refractive index measured below the gap by 3% on average."}, "notes": ["The onsets share the error of HSE06's gap. In our tests on 44 magnetic insulators of 3d metals, HSE06 missed the measured gap, mostly an edge of absorption, by 0.7 eV on average, and was usually too wide.", "The remaining notes are on the crystal's structure and ground state.", "r²SCAN binds monovalent Cu in halides too weakly against divalent Cu and the metal, by 0.3 to 0.5 eV for each Cu atom in our tests against measurement. So it makes the real CuCl, CuBr and CuI unstable, and halides with less Cu too stable.", "Without a U, the gap in r²SCAN+rVV10 of a compound with moments on an open d shell can be several times too narrow.", "r²SCAN+rVV10 can choose the wrong magnetic order, or give one to a crystal that really has none."], "caution": "Some of these results are doubtful; see the notes after them.", "values": {"refractive_index_at_long_wavelengths": 1.92, "electronic_permittivity": 3.68, "refractive_index_at_589_nm": 2.07, "refractive_index_at_589_nm_by_polarisation": {"at 42° from a": 1.91, "along b": 2.07, "at 48° from c": 2.22}, "birefringence_at_long_wavelengths": 0.157, "birefringence_at_589_nm": 0.313, "abbe_number": null, "onset_of_direct_absorption_at_1_per_μm_eV": 2.39, "onset_above_band_gap_eV": 0.07, "onset_of_direct_absorption_at_10_per_μm_eV": 2.42, "direct_absorption_at_589_nm_per_μm": 0, "efficiency_of_an_ideal_solar_cell_0.5_μm_thick_by_direct_absorption_percent": 14.0}, "structure": {"cell": {"a": 6.733, "b": 10.603, "c": 6.831, "beta": 95.25}, "sites": [["Tl", "2a", 0, 0, 0], ["Cu", "2b", 0, 0.3143, 0.5], ["Sc", "2b", 0, 0.6589, 0.5], ["Cl", "4c", 0.1176, 0.4704, 0.7106], ["Cl", "4c", 0.1775, 0.7934, 0.7413], ["Cl", "4c", 0.1872, 0.1645, 0.6775]], "relaxed_in": "r²SCAN+rVV10", "starting_structure": "a calculated one from the Alexandria database"}, "ground_state": {"method": "r²SCAN+rVV10", "program": "dft", "energy_above_hull_meV_per_atom": 38, "magnetic_order": "antiferromagnetic"}, "notes_on_the_results": {"notes": ["Every transition is moved up by 1.29 eV, which makes the least direct gap 2.39 eV, as in HSE06. The band gap in HSE06 is 2.32 eV, and without phonons nothing is absorbed between the two.", "The transition across r²SCAN+rVV10's least direct gap is weak: its Kane energy 2|p|²/m is 0.04 eV, as a mean over polarisations. No transition at that point up to 3.0 eV higher has a mean Kane energy of 1 eV. But absorption is strong just above that gap, so the transition across the least direct gap doesn't describe the edge.", "Up to 9 eV, the mean ε₂, smoothed by 0.1 eV, has peaks of 1.5 at 2.5 eV, 0.88 at 4.0 eV, 2.6 at 5.8 eV and 4.6 at 7.7 eV.", "The mean index doesn't rise from 656 nm to 486, where it is 2.02 and 1.80, so it has no Abbe number.", "Sunlight (AM1.5G) offers 8.6 mA/cm² above the band gap of 2.32 eV, of which a film 500 nm thick on a mirror, with no reflection at its front, absorbs 7.5 by direct transitions. With only the radiative loss of a perfect absorber with that gap, a film's efficiency would be 14.0%. That is as uncertain as the absorption near the edge.", "The shift exceeds the gap that it corrects, so the strength of the absorption near the edge is uncertain. Where that absorption is strong, the index is uncertain too, even at long wavelengths. In a magnet one shift for all transitions is crude, and those within an ion's own shell, which colour many such crystals, are missing. If p, d or f levels of Tl form a band edge, spin–orbit coupling mixes them, which can brighten a weak or forbidden transition, though not one that parity forbids."]}, "run_times": {"this_property": ["HSE06 single point with band energies (18 atoms, 18 k-points, bands at 6 k-points, spin-polarised): 1.7 min on 16 vCPUs (AMD EPYC).", "r²SCAN+rVV10 single point with independent-particle optics (18 atoms, 96 k-points, 48-point k-mesh for the optics, 182 bands, k·p interpolation between the k-points, spin-polarised): 97 s on 16 vCPUs (Intel Xeon).", "r²SCAN+rVV10 single point with independent-particle optics (18 atoms, 96 k-points, 1 k-point for the optics, 38 empty bands, spin-polarised): 77 s on 16 vCPUs (Intel Xeon).", "Together these used 73 vCPU-minutes."]}}